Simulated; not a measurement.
{"step": "Ni(acac)2* → Ni(acac)* + acac*", "covered_by": "Ni*, 36 in the cell, or 21.9 a nm²", "abbreviations": {"acac": "acetylacetonate, C5H7O2"}, "face": "NiAl(110)", "about": "Part of a network of reactions for the thermal atomic layer deposition of NiAl on itself. The slab was cut from the crystal at rev-vdW-DF2's lattice (a = 2.881 Å), and is 6.2 Å thick, with its lowest 50% of atoms held and Al and Ni outermost. In rev-vdW-DF2 it had the lowest surface energy of 8 endings of 5 low-index faces that aren't polar, each in its smallest cell, at chemical potentials midway between those of the film's equilibria with its two neighbouring solids. In rev-vdW-DF2's tests of this slab with Cl, CO and an adatom, a finer k-mesh than the energies' moved an energy of adsorption by up to 0.02 eV (1.2%), a wider cell (where the site was the same) by 0.01 eV (1.1%), and more held layers by 0.04 eV (2.9%), where the percentages are of those energies' mean size.", "method": "Plane-wave PAW DFT in our DFT code. rev-vdW-DF2 made the structures and vibrations, from starts that learned potentials proposed, and r²SCAN+rVV10, optB88-vdW and RPBE are single points on those structures. optB88-vdW is close kin to rev-vdW-DF2, so their agreement shows little. RPBE has no dispersion, so it binds large fragments too weakly, to the slab and to each other. A star marks what is adsorbed. Energies are electronic, with no zero-point energy unless they say so. PET-MAD ran with D3 dispersion. The slab is Al56Ni56, with its lowest 56 atoms held, in a cell of 1.64 nm² by 25 Å, with a dipole correction. Its k-mesh is 2×2 shifted for structures and 3×3 for energies, which are extrapolated from a Gaussian smearing of 0.2 eV. Each energy had a search for lower electronic states. rev-vdW-DF2's also tested for a magnet, and the other methods have spin only where it found one. In a bond or a structure the slab's atoms are marked (s) and the layer's (l), and z is from the slab's highest atom under the layer alone. Atoms count as bonded within 1.22 times the sum of their covalent radii plus 0.1 Å, and hollows of different stacking aren't told apart. Wavenumbers are with the slab held still, so by the reduced mass the stretch of a bond to one of its atoms is too low, by up to about half where that atom is much the lighter. The layer is held still too, so the stretch of a heavy atom's bond to one of its light atoms can be several times too low. The layer serves as the surface. Its atoms stay near their places in the lowest arrangement found in which all touch the slab, and none of the slab's moves by over about 1.8 Å. Each energy is taken against that layer alone. Whatever the equation names is added to the whole layer. Whether such a layer would form, or last at a process's temperature, isn't tested here. Each reactant and product is at its lowest found, in a cell of its own with the whole layer. But Ni(acac)2* was sought by landing the free molecule, so a lower form may lie behind a barrier. A path may pass through such a form, and the values still count from the given one.", "the_layer_alone_in_rev-vdW-DF2": {"copies_by_their_bonds": {"Ni to 2 Al and 1 Ni": 16, "Ni to 2 Al and 2 Ni": 6, "Ni to 1 Al": 6, "Ni to 1 Al and 2 Ni": 4, "Ni to 1 Ni": 4}, "contacts_of_bonding_length_between_copies": {"Ni–Ni": 108}}, "search": "The learned potential PET-MAD began 32 scans, and refined the lowest. DFT tried 3 of its lowest paths, and a lower one may exist. Moves between sites are taken to be faster than the step.", "known_errors": ["Against 15 barriers of small molecules on Ru, Rh, Ir and NiAl, derived from measurements (three are those of functionals that match molecular beams, one of them RPBE), the mean absolute error was 0.41 eV (46% of the mean size) in rev-vdW-DF2, 0.50 (55%) in r²SCAN+rVV10, 0.35 (39%) in optB88-vdW and 0.16 (18%) in RPBE. On average rev-vdW-DF2 put the 7 from the gas 0.56 eV (77%) too low, the 5 splittings on the surface 0.29 eV (31%) too low and the 3 recombinations 0.28 eV (22%) too high. In rev-vdW-DF2, 29 differences between them of over 0.2 eV (0.87 on average) were 58% off, and 86% had the right sign. So rev-vdW-DF2 missed our pass mark (0.2 eV and 25%, with differences under 50% off and 85% right in sign). RPBE met it. Trends between faces are barely tested. No measured case had a halogen, a precursor or a large ligand, or was on Mo or a silicide.", "In all 26 whole reactions that were checked against tabulated enthalpies (of metal halides, carbonyls and RuO₄), all four methods put the way from the gaseous precursor to the film too far uphill, by a mean 1.6 to 1.9 eV a molecule (47% to 57% of the mean size). Their spread doesn't show this error, and how it's shared among the steps is unknown.", "That check is of clean faces. Among spectators only two values were checked, water's binding among O on Ru and CO's barrier to burning among O on Rh (with 0.44 of a layer, against the measured 0.5), and the mean absolute error was 0.18 eV (20% of the mean size) in rev-vdW-DF2, 0.33 (37%) in r²SCAN+rVV10, 0.18 (21%) in optB88-vdW and 0.27 (30%) in RPBE. These are too few for a pass.", "A lower arrangement may exist. A fragment that is no step's reactant has seldom had such a start.", "Of 161 random states and tops on covered faces, a search twice as long from another seed found one lower by over 0.1 eV for 29 (18%), by 1.12 eV at most, and only a higher one for 25. It found one for 1 of the 2 that had none.", "In 14 random cases with no spin in the narrower cells, VASP's r²SCAN+rVV10 gave the saddles' heights over their two ends within 0.008 eV of this program's on average (1.0% of their mean size), and 0.04 eV at worst."], "outcome": "On the lowest proposed path DFT couldn't converge this step's saddle, so the barrier is only an estimate, which may be too high or too low. The top is no stationary point: DFT relaxed it with its reacting coordinates held where PET-MAD's path was highest, and with springs on any other bond within the adsorbate that was about to part. ", "top_above_the_reactants_eV": {"clean": {"rev-vdW-DF2": 0.27, "r²SCAN+rVV10": 0.33, "optB88-vdW": 0.24, "RPBE": 0.38}}, "top_above_the_free_molecule_eV": {"clean": {"rev-vdW-DF2": -1.5, "r²SCAN+rVV10": -2.02, "optB88-vdW": -1.79, "RPBE": 0.45}}, "in_rev-vdW-DF2": {"apart": {"Ni(acac)2*": "Ni to 2 Ni; C to 1 Ni (×4); O to 1 Ni (×2)"}, "at_the_top": {"bonds_to_the_slab_Å": {"Ni1–Ni(l)": [2.38, 2.46, 2.58, 2.58, 2.72], "O7–Ni(l)": [1.97], "C8–Ni(l)": [2.05], "C10–Ni(l)": [2.15], "O15–Ni(l)": [1.9], "C22–Ni(l)": [2.06], "C24–Ni(l)": [2.08], "O29–Ni(l)": [2.08]}, "own_bonds_Å": {"C2–C6": 1.51, "C6–O7": 1.26, "C6–C8": 1.45, "C8–C10": 1.45, "C10–C11": 1.51, "Ni1–O15": 2.16, "C10–O15": 1.33, "C16–C20": 1.5, "Ni1–O21": 1.96, "C20–O21": 1.26, "C20–C22": 1.45, "C22–C24": 1.44, "C24–C25": 1.5, "Ni1–O29": 1.99, "C24–O29": 1.33}, "bader_charge_e": -0.68, "bader_charges_e": {"Ni1": 0.66, "C2": -0.0, "C6": 0.85, "O7": -1.13, "C8": -0.14, "C10": 0.58, "C11": 0.02, "O15": -1.08, "C16": -0.0, "C20": 0.83, "O21": -1.09, "C22": -0.14, "C24": 0.57, "C25": 0.02, "O29": -1.05}, "work_function_eV": {"the_layer_alone": 5.33, "with_it": 4.37}, "moment_of_the_cell_μB": {"the_layer_alone": 5.74, "with_it": 7.51}, "wavenumbers_cm-1": "40 54 59 62 81 84 89 102 114 134 143 147 151 155 166 184 187 188 202 241 247 262 267 294 317 362 371 377 412 482 489 509 536 572 580 618 647 804 836 850 863 895 902 961 964 987 987 992 994 998 1005 1148 1150 1176 1217 1271 1279 1327 1330 1345 1346 1388 1391 1406 1408 1410 1412 1412 1417 1421 1422 1506 1510 2912 2921 2923 2929 2983 2990 2995 2999 3028 3030 3033 3041 3055 3069"}}, "notes": ["Ni(acac)2* is bound differently on the clean face (Ni to 2 Al and 2 Ni; O to 1 Al (×2)), so the two faces' values are of unlike states.", "Ni(acac)2* is taken as it lands from the gas, with no full bond from its Ni to the slab. A form with one may be much lower, and may be the one in which it lands on another face.", "The clean face's top is no saddle.", "The two faces' tops are bound in unlike ways, so their difference includes a change of path."], "doubts": ["Some of these results are doubtful; see the notes after them."], "notes_on_the_results": {"doubts": ["Ni(acac)2* has a moment in r²SCAN+rVV10 that differs from rev-vdW-DF2's by over 2 μB, so that energy may include the slab's own magnetism.", "Ni(acac)2* had the program's warning on its electronic state: unconfirmed nonmagnetic state.", "The top has a moment in r²SCAN+rVV10 and RPBE that differs from rev-vdW-DF2's by over 2 μB, so that energy may include the slab's own magnetism.", "The layer alone has a moment in r²SCAN+rVV10 and RPBE that differs from rev-vdW-DF2's by over 2 μB, so that energy may include the slab's own magnetism.", "The layer alone had the program's warning on its electronic state: unconfirmed state."]}, "run_times": ["a search for a fragment's layers with the learned potential PET-MAD (151 atoms): 4,336 s on 16 vCPUs (AMD EPYC).", "anneals by molecular dynamics, and relaxations with a learned potential, and not DFT (148 atoms): 65 s on one shared H100.", "relaxations with a learned potential, and not DFT (148 atoms): 2 s on one shared H100.", "rev-vdW-DF2 relaxation of a slab in our DFT code, 5 runs (148 atoms): 333 to 999 s each on 16 vCPUs (AMD EPYC).", "rev-vdW-DF2 single point on a slab in our DFT code, with a search for lower electronic states, 3 runs (148 to 177 atoms): 835 to 1,659 s each on 32 vCPUs (AMD EPYC, Intel Xeon).", "a search for a fragment's poses with the learned potential PET-MAD (177 atoms): 3,005 s on 16 vCPUs (AMD EPYC).", "a search for a step's saddles with the learned potential PET-MAD (177 atoms): 4,952 s on 16 vCPUs (AMD EPYC).", "rev-vdW-DF2 search for a saddle and its ends in our DFT code, with the learned potential PET-MAD choosing the steps (177 atoms): 38,736 s on 16 vCPUs (Intel Xeon).", "r²SCAN+rVV10 single point on a slab in our DFT code, with a search for lower electronic states, 2 runs (148 to 177 atoms): 1,104 to 1,137 s each on 32 vCPUs (AMD EPYC, Intel Xeon).", "optB88-vdW single point on a slab in our DFT code, with a search for lower electronic states, 2 runs (148 to 177 atoms): 344 to 463 s each on 32 vCPUs (AMD EPYC).", "RPBE single point on a slab in our DFT code, with a search for lower electronic states, 2 runs (148 to 177 atoms): 381 to 733 s each on 32 vCPUs (AMD EPYC, Intel Xeon).", "rev-vdW-DF2 single point on a slab in our DFT code, with a search for lower electronic states (148 atoms): 469 s on 16 vCPUs (AMD EPYC).", "rev-vdW-DF2 force constants of an adsorbate by finite differences in our DFT code, 5 runs (177 atoms): 2,111 to 6,978 s each on 16 vCPUs (AMD EPYC, Intel Xeon)."]}